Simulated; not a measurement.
{"fragment": "Hf(NH)F4", "formula": "HfHNF4", "face": "HfN(100)", "about": "Part of a network of reactions for the thermal atomic layer deposition of HfN on itself. The slab was cut from the crystal at rev-vdW-DF2's lattice (a = 4.529 Å), and is 6.9 Å thick, with its lowest 50% of atoms held and Hf and N outermost. In rev-vdW-DF2 it had the lowest surface energy of 6 endings with the film's own formula, of 6 low-index faces that aren't polar, each in its smallest cell. In rev-vdW-DF2's tests of this slab with Cl, CO and an adatom, a finer k-mesh than the energies' moved an energy of adsorption by up to 0.02 eV (1.1%), a wider cell (where the site was the same) by 0.01 eV (0.6%), and more held layers by 0.07 eV (3.0%), where the percentages are of those energies' mean size. Its low work function can bring the program's warning of density in the vacuum, but 7.5 Å more vacuum moved the energies of NH₃, NH₂ and Br by at most 0.001 eV (0.1% of their binding). Vibrations are taken on a rigid slab, so by the reduced mass the stretch of a bond to one of its N, other than H's, can be a quarter or more too low.", "method": "Plane-wave PAW DFT. rev-vdW-DF2 made the structures and vibrations, from starts that learned potentials proposed, and r²SCAN+rVV10, optB88-vdW and RPBE are single points on those structures. optB88-vdW is close kin to rev-vdW-DF2, so their agreement shows little, and RPBE has no dispersion, so it binds large fragments too weakly. A star marks what is adsorbed. Each fragment is alone in its cell on a clean face, where a film that grows is crowded and rough. Energies are electronic, with no zero-point energy unless they say so. The slab is Hf40N40, with its lowest 40 atoms held, in a cell of 1.03 nm² by 25 Å, with a dipole correction. Its k-mesh is 2×2 shifted for structures and 3×3 for energies, which are extrapolated from a Gaussian smearing of 0.2 eV. Each energy had a search for lower electronic states. rev-vdW-DF2's also tested for a magnet, and the other methods have spin only where it found one. Free molecules and solids were relaxed in rev-vdW-DF2 too, in cells and meshes of their own, and each method has one cutoff for them and the slab. Atoms count as bonded within 1.22 times the sum of their covalent radii plus 0.1 Å, and hollows of different stacking aren't told apart. Wavenumbers are with the slab held still, so by the reduced mass the stretch of a bond to one of its atoms is too low, by up to about half where that atom is much the lighter.", "search": "The learned potential PET-MAD relaxed 112 starts, which were made by docking it at random sites. It then tried 96 changes to the lowest. Another learned potential relaxed 144 more starts. DFT relaxed 2 of the proposed structures.", "known_errors": ["Against 9 binding energies of H, O and small molecules on Ru, Rh and Ir, derived from measurements, the mean absolute error was 0.33 eV (29% of the mean size) in rev-vdW-DF2, 0.49 (43%) in r²SCAN+rVV10, 0.33 (29%) in optB88-vdW and 0.29 (25%) in RPBE. In rev-vdW-DF2, all of them were too strong. RPBE's error is mostly that of NH₃ and two alkanes, which it binds too weakly or not at all. In rev-vdW-DF2, 7 differences between them of over 0.2 eV (0.61 on average) were 25% off, and 100% had the right sign. So rev-vdW-DF2 missed our pass mark (0.2 eV and 25%, with differences under 50% off and 85% right in sign). Trends between faces are barely tested. No measured case had a halogen, a precursor or a large ligand, or was on Mo or a compound.", "In all 26 whole reactions that were checked against tabulated enthalpies (of metal halides, carbonyls and RuO₄), all four methods put the way from the gaseous precursor to the film too far uphill, by a mean 1.6 to 1.9 eV a molecule (47% to 57% of the mean size). Their spread doesn't show this error, and how it's shared among the steps is unknown.", "A random 75 early fragments were searched again, about three times as hard and from another seed. In rev-vdW-DF2 that found a state over 0.1 eV lower (3% of a mean formation energy) in 6 of them, by at most 0.8 eV. The larger ones among them had had about 50 to 65 starts on PET-MAD, where later ones have 112."], "formation_energy_eV": {"reaction": "Hf(solid) + 4 HF(g) + NH3(g) → Hf(NH)F4* + 3 H2(g)", "rev-vdW-DF2": -11.74, "r²SCAN+rVV10": -12.98, "optB88-vdW": -12.45, "RPBE": -10.3, "range": "2.68 eV, 23% of their mean size (1.24 eV without RPBE)", "signs": "agree"}, "in_rev-vdW-DF2": {"bonded": "Hf to 4 Hf and 1 N; F to 1 Hf (×3); N to 1 Hf", "bonds_to_the_slab_Å": {"Hf1–N(s)": [2.39], "Hf1–Hf(s)": [3.25, 3.42, 3.42, 3.47], "F2–Hf(s)": [2.11], "F4–Hf(s)": [2.17], "F5–Hf(s)": [2.17], "N6–Hf(s)": [2.08]}, "own_bonds_Å": {"Hf1–F2": 2.2, "Hf1–F3": 1.92, "Hf1–F4": 2.09, "Hf1–F5": 2.09, "Hf1–N6": 2.0, "N6–H7": 1.02}, "bader_charge_e": -1.5, "bader_charges_e": {"Hf1": 2.61, "F2": -0.78, "F3": -0.69, "F4": -0.77, "F5": -0.77, "N6": -1.47, "H7": 0.36}, "work_function_eV": {"clean": 2.87, "with_it": 4.05}, "d_band_centre_of_the_bonded_atoms_when_clean_eV": 1.44, "largest_move_of_a_slab_atom_Å": 0.25, "wavenumbers_cm-1": "77 80 98 109 122 132 181 193 240 314 327 337 380 381 403 409 533 594 611 634 3438", "poses_and_their_eV_above_it_on_the_structures_mesh": [["Hf to 4 Hf and 1 N; F to 1 Hf (×3); N to 1 Hf", 0.0], ["Hf to 4 Hf and 1 N; F to 1 Hf (×4)", 1.03]], "structure_Å": "Hf1 0.00 0.00 2.46; F2 -0.96 -1.93 2.06; F3 -0.09 -0.17 4.36; F4 -1.92 0.73 2.10; F5 1.74 -1.10 2.10; N6 0.89 1.77 2.17; H7 1.22 2.42 2.88; Hf(s) 1.00 2.00 0.10; Hf(s) 2.03 -1.13 -0.05; Hf(s) -2.12 0.95 -0.05; Hf(s) -1.08 -2.16 -0.03; N(s) -0.04 -0.08 0.07"}, "run_times": ["a search for a fragment's poses with the learned potential PET-MAD (87 atoms): 562 s on 16 vCPUs (AMD EPYC).", "relaxations with a learned potential, and not DFT (87 atoms): 22 s on one shared H100.", "rev-vdW-DF2 relaxation of a slab, 3 runs (80 to 87 atoms): 41 to 252 s each on 16 vCPUs (AMD EPYC).", "rev-vdW-DF2 single point on a slab, with a search for lower electronic states, 3 runs (80 to 87 atoms): 50 to 641 s each on 16 vCPUs (AMD EPYC, Intel Xeon).", "r²SCAN+rVV10 single point on a slab, with a search for lower electronic states, 2 runs (80 to 87 atoms): 185 to 552 s each on 16 vCPUs (AMD EPYC, Intel Xeon).", "optB88-vdW single point on a slab, with a search for lower electronic states, 2 runs (80 to 87 atoms): 68 to 107 s each on 16 vCPUs (AMD EPYC, Intel Xeon).", "RPBE single point on a slab, with a search for lower electronic states, 2 runs (80 to 87 atoms): 60 to 89 s each on 16 vCPUs (AMD EPYC).", "rev-vdW-DF2 force constants of an adsorbate by finite differences in the DFT code, 2 runs (87 atoms): 309 to 780 s each on 16 vCPUs (AMD EPYC, Intel Xeon)."]}